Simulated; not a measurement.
{"material": "amorphous Si₅₈N₃₃O₉ at 2.595 g/cm³", "nominal_atomic_percent": {"N": 33.0, "O": 9.0, "Si": 58.0}, "how_its_cells_were_made": "Learned potentials (NEPs) cooled 6 melts of about 100 atoms (starting temperature 3400 to 4100 K) at 6.3 to 24 K/ps, at the stated density. Of several coolings of each, the amorphous one of lowest energy was annealed by the learned potential PET-MAD. The amorphous ones were 6 from NEP89. VASP, in r²SCAN+rVV10 without spin, then relaxed each glass's atoms at 0 K. Springs hindered gas molecules from forming while it was hot. The density is an input. So fast a quench leaves far more dangling bonds than a real film has, and the composition may really crystallise or unmix.", "cell": "Number 1 of 6. One cell's values scatter about the glass's.", "atoms_in_the_cell": {"N": 32, "O": 9, "Si": 57}, "structure": {"method": "A learned potential's quench, last relaxed in r²SCAN+rVV10 by our DFT code.", "cubic_cell_side_angstrom": 11.196, "positions_angstrom": {"N": [[3.42, 0.81, 3.27], [5.19, 10.32, 4.4], [9.46, 2.14, 1.11], [5.23, 5.06, 2.11], [7.72, 2.71, 10.15], [7.49, 4.46, 0.67], [2.55, 5.87, 2.58], [8.45, 1.62, 6.17], [5.46, 2.04, 4.86], [6.73, 5.23, 9.03], [6.83, 6.87, 5.19], [1.37, 0.86, 5.28], [5.45, 2.3, 2.06], [7.44, 3.84, 3.49], [0.3, 3.96, 2.11], [6.3, 4.35, 6.42], [5.63, 10.73, 1.78], [7.58, 9.22, 3.42], [7.47, 0.85, 3.57], [2.27, 3.31, 3.99], [2.94, 3.37, 1.28], [5.08, 7.64, 3.25], [0.72, 1.24, 2.5], [9.72, 10.66, 1.94], [7.69, 6.56, 2.48], [4.19, 5.43, 4.78], [8.98, 0.13, 10.34], [5.03, 3.71, 10.73], [3.64, 0.91, 0.35], [5.63, 10.58, 10.11], [9.8, 2.47, 3.9], [9.81, 10.84, 4.64]], "O": [[6.46, 8.08, 8.92], [2.75, 9.08, 3.41], [6.76, 10.66, 7.56], [2.52, 6.32, 11.17], [3.81, 8.34, 5.55], [4.59, 9.32, 7.88], [4.99, 6.7, 7.2], [2.42, 7.84, 7.66], [4.37, 6.67, 9.62]], "Si": [[5.66, 2.69, 6.48], [1.99, 4.16, 2.51], [0.84, 1.23, 9.85], [10.59, 7.72, 3.54], [2.52, 2.29, 11.14], [10.57, 2.63, 8.7], [10.15, 6.02, 5.09], [2.92, 5.82, 9.7], [9.3, 9.69, 3.39], [10.96, 5.27, 1.08], [5.58, 5.76, 5.74], [7.62, 4.81, 7.51], [4.67, 3.65, 1.26], [0.3, 10.75, 2.06], [8.26, 6.81, 6.34], [10.62, 10.32, 7.61], [6.52, 10.58, 3.31], [0.76, 5.14, 6.35], [3.61, 3.63, 9.6], [1.39, 6.55, 8.07], [6.72, 10.52, 0.4], [2.75, 4.39, 5.35], [2.74, 0.99, 6.41], [10.45, 4.6, 10.05], [8.91, 1.11, 4.58], [9.33, 6.81, 1.8], [6.49, 2.35, 3.47], [8.59, 9.61, 10.14], [7.3, 1.08, 7.41], [0.83, 10.07, 9.5], [6.01, 9.67, 8.63], [0.24, 10.66, 5.42], [10.64, 2.45, 2.39], [6.84, 7.61, 3.58], [5.74, 6.61, 8.81], [4.1, 0.12, 10.13], [9.24, 3.16, 6.75], [9.21, 8.46, 7.92], [10.48, 6.85, 9.18], [1.65, 6.74, 1.28], [1.92, 1.57, 3.75], [8.81, 3.43, 0.12], [6.99, 4.99, 2.21], [2.5, 0.15, 8.55], [8.78, 0.49, 0.87], [1.12, 9.27, 3.72], [4.38, 0.65, 4.75], [4.22, 6.06, 3.13], [4.22, 8.9, 4.09], [6.65, 4.05, 10.36], [3.88, 8.09, 7.1], [0.95, 9.07, 0.48], [3.51, 3.07, 7.22], [8.6, 1.49, 9.28], [4.47, 0.85, 1.88], [10.05, 8.12, 11.16], [9.0, 3.95, 4.44]]}}, "density": {"method": "It's an input.", "g_per_cm3": 2.59}, "pressure": {"method": "The static pressure at that density, in r²SCAN+rVV10 by our DFT code.", "known_error": "It was within 1.5 GPa of VASP's in 19 films. It depends on the quench, and isn't a prediction of a deposited film's stress.", "gpa": -4.4}, "thermal_conductivity": {"method": "Calculated by the harmonic theory of Allen and Feldman, in r²SCAN+rVV10 without spin, by our plane-wave PAW DFT code. That relaxed the cell's atoms again at its volume, to 0.003 eV/Å, and found its force constants by perturbation theory, at 500 eV and the k-point (¼, ¼, ¼). They were interpolated to 4×4×4 wavevectors, with the long-ranged forces of the Born charges. A mode's diffusivity sums its couplings to the others by the heat flux, and we gave that sum's delta function a Gaussian's standard deviation of 1.5 meV, which is four spacings of the lower half of the modes. The modes have Bose–Einstein statistics, and the structure is frozen at every temperature. Anharmonicity, the long free paths of sound waves, any electrons' heat and a film's interfaces are left out.", "known_error": "It failed its check, and can read far too low. For 17 films of silicon nitride, silicon and carbon at room temperature, it gave a median 0.7 of the measured value, and 0.4 to 1.0 for eight in ten. It told them apart no better than one constant does. Hydrogenated silicon came out at a third of the measured value, and a bulk diamond-like carbon at under a tenth. Three carbon films read 0.8 to 1.5 at room temperature, and 0.4 to 0.9 at 100 K.", "cautions": ["Some of these results are doubtful; see the notes after them."], "at_300_k_w_per_m_k": 0.953, "along_x_y_and_z_at_300_k_w_per_m_k": [0.926, 0.936, 0.998], "by_temperature_w_per_m_k": {"100 K": 0.431, "150 K": 0.641, "200 K": 0.785, "250 K": 0.884, "300 K": 0.953, "400 K": 1.04, "500 K": 1.09, "600 K": 1.12}, "notes_on_the_results": {"cautions": ["In this cell, halving or doubling the Gaussian changes the value at 100 K by 15%."]}}, "dielectric_response": {"method": "Perturbation theory in r²SCAN+rVV10 by our DFT code, on a shifted 2×2×2 mesh, with the ions' part from the harmonic modes at Γ. One soft mode can dominate that part in a cell.", "known_error": "These weren't checked against measurements, and defect levels in a quenched cell's gap can inflate them. In 16 cells the electronic constant was a median 7% above that of a method in VASP, and the static one 11%.", "electronic_dielectric_constant": 8.07, "static_dielectric_constant": 11.8, "mean_born_charges_e": {"N": -3.03, "O": -2.34, "Si": 2.07}}, "run_times": ["r²SCAN+rVV10 relaxation, perturbation theory with a field and Allen–Feldman sums in our DFT code (98 atoms): 677 s on 16 vCPUs (AMD EPYC)."]}